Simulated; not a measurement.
{"formula": "ZrCoNiIn", "space_group": "F-43m", "property": "orbital make-up of the electronic states", "method": {"name": "r²SCAN, with Löwdin's projections of the states", "program": "our DFT code", "known_error": "In our tests on 61 crystals, our DFT code and VASP agreed within 0.05 eV on a centre and 1 point on a share nine times in ten, but another choice of orbitals often changes a share by 10 to 60% of itself, and typically moves a centre by 0.1 eV, or by 0.3 for an early metal's d and 0.7 for a metal's p."}, "notes": ["Our DFT code projects the states on free atoms' orbitals, made orthogonal by Löwdin's method, and our own script averages over energy, so counts and shares are approximate.", "A shell's centre is the mean energy of the middle 80% of its filled states, over all its element's atoms, and its marks are the means around their 10% and 90% points. Its count includes its share of the bonds, so a formally empty shell has one too.", "Energies are from the Fermi level, and states are counted down to −12 eV, or −17 for Zr 4d, In 5s and In 5p. A shell may have gaps between its marks, so its centre is a mean and needn't be a level. Weight in a distant band can pull a mark far out, and the centre too.", "Densities of states are of both spins, and are converged to about 5%, except beside narrow peaks and in dips. Those at the Fermi level are averaged over about 0.1 eV, so beside a steep edge they take in its tail.", "The rest of the states lies in shells that aren't named, such as most elements' outer s, or in no orbital, as between the atoms. Most metals' empty p shells aren't projected on, so their neighbours' counts and shares take in part of that weight.", "These states are calculated without spin–orbit coupling, which would split In 5p.", "The remaining notes are on the crystal's structure and ground state.", "r²SCAN can give a metal moments that are too large, or that the real one lacks, and can choose the wrong order."], "structure": {"cell": {"a": 6.3}, "sites": [["Zr", "4a", 0, 0, 0], ["Co", "4c", 0.25, 0.25, 0.25], ["Ni", "4d", 0.75, 0.75, 0.75], ["In", "4b", 0.5, 0.5, 0.5]], "relaxed_in": "r²SCAN", "starting_structure": "a calculated one from the Alexandria database"}, "values": {"filled_shells": {"Zr 4d": {"electrons_per_atom": 3.3, "centre_eV": -2.5, "lower_mark_eV": -5.3, "upper_mark_eV": -0.6}, "Co 3d": {"electrons_per_atom": 7.8, "centre_eV": -2.28, "lower_mark_eV": -3.8, "upper_mark_eV": -1.0}, "Ni 3d": {"electrons_per_atom": 8.8, "centre_eV": -2.26, "lower_mark_eV": -3.4, "upper_mark_eV": -1.3}, "In 5s": {"electrons_per_atom": 1.2, "centre_eV": -6.81, "lower_mark_eV": -8.3, "upper_mark_eV": -3.2}, "In 5p": {"electrons_per_atom": 2.7, "centre_eV": -3.15, "lower_mark_eV": -5.4, "upper_mark_eV": -0.9}}, "states_at_the_fermi_level_per_eV_per_atom": 0.21, "mean_states_per_eV_per_atom_in_ranges_from_the_fermi_level": {"−1.5 to 0 eV": 0.83, "−0.3 to 0 eV": 0.24, "0 to 0.3 eV": 0.25, "0 to 1.5 eV": 0.48}, "shares_at_the_fermi_level_percent": {"Zr 4d": 42, "Ni 3d": 23, "In 5p": 15, "Co 3d": 11, "In 5s": 1, "the rest": 9}, "states_at_the_fermi_level_per_eV_per_atom_of_its_element": {"Zr 4d": 0.36, "Co 3d": 0.091, "Ni 3d": 0.19, "In 5s": 0.006, "In 5p": 0.13}}, "ground_state": {"method": "r²SCAN", "program": "our DFT code", "energy_above_hull_meV_per_atom": 0, "magnetic_order": "ferromagnetic"}, "notes_on_the_results": {"notes": ["Within 1.5 eV of the Fermi level the density of states, per eV and atom and averaged over about 0.1 eV, is highest (1.52) at −1.35 eV. Within 1.5 eV of the Fermi level it is lowest (0.14) at +1.45 eV."]}, "run_times": {"this_property": ["Our DFT code, r²SCAN single point with density of states (4 atoms, 10×10×10 k-mesh, 18×18×18 k-mesh for the density of states, spin-polarised): 56 s on 4 vCPUs (AMD EPYC)."]}}